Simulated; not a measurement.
{"property": "core-level binding energies and their shifts (XPS)", "surface": "bare hexagonal La₂O₃(0001)", "species": "EtSH (ethanethiol), after a reaction on the surface. It is split into C2H5S (bonded to the surface's La) and H (bonded to the surface's O). Within the adsorbate 1 S–H bond opened. Within the slab 1 La–O bond formed.", "structure_from": "r²SCAN+rVV10 in our DFT code relaxed it, after a search with a learned potential. That search was for the whole adsorbate and met this product on the way, so other products may lie lower, and the barrier to it wasn't calculated. In that functional it lies at -1.29 eV from the clean slab and the free adsorbate.", "series": ["Core levels of the products of the adsorption of EtSH on bare oxides, changing the oxide", "Core levels of the products of the adsorption of EtSH on hexagonal La₂O₃(0001), changing how the surface is ended"], "slab": "The slab was cut from the bulk crystal, with 2 layers of five planes, of which the lowest is held. Its back is bare and relaxed. Here its cell has 54 O, 36 La, 2 C, S and 6 H in all, on 1.20 nm², which makes 0.83 of the added species per nm².", "definition": "A binding energy is the energy that takes one electron out of that atom's core shell, with the other electrons relaxed and the nuclei held, as in the main line of an X-ray photoelectron spectrum (XPS). It counts from the clean face's vacuum level, with the substrate's own lines held where they are on the clean face, as spectra are aligned in practice. A measured spectrum counts from the sample's Fermi level, and so lies several eV lower, so it's the distances between the lines here, the substrate's included, that compare with one. A shift is this line less the other, so that a positive one is a higher binding energy. Its initial-state part is the change in the depth of the shell's Kohn–Sham level without a hole, and its final-state part is the rest, which is negative where the hole is better screened. Satellites, multiplets and vibrations are left out.", "method": "Plane-wave PAW DFT in VASP 6.6.1, in r²SCAN, HSE06 and PBEsol, all on that one structure, with a cutoff of 450 eV, real-space projectors, Gaussian smearing of 0.05 eV, the Γ point, and the Coulomb kernel cut off across the vacuum. The PAW files are O, La, C, S_GW and H. Each energy is the difference of two self-consistent total energies, with and without the hole (ΔSCF). The hole is spherical and has no spin, and the rest of the core is frozen. The runs have no spin. The electron leaves the slab. Our own classical correction turns the thin slab, with a hole in every cell, into a thick solid with one hole. It treats the hole as a charge in a layered dielectric (after Komsa and Pasquarello, Phys. Rev. Lett. 110, 095505, 2013), whose permittivity is the slab's own answer to a field in r²SCAN. With a hole the bands' fillings are held, with few or no empty bands, so VASP's warnings of too few bands and of their order are expected. The energy is minimised until a step gains under 3 meV, or for at most 16 steps (twice, if those still gain over 30), in PBEsol from the ground state's orbitals, and then in each other functional from the last one's. That aims at the state which grows out of the ground state, though where the hole pulls an empty level down, electrons can drift into it. Charges are Bader's, from critic2, and count the hole's own. They're only a rough guide to a shift, since a hole makes its atom's basin swell, and the border between two atoms of one element moves easily. So a species' gain of Bader electrons overstates what the hole draws from the slab, most of all where its atom is bonded to the surface. A bond here is a distance within about 0.4 Å of the sum of two covalent radii.", "scale": "The calculation gives only differences, so each functional is made to match one measured line of each element, which no shift depends on: S 2p3/2 at 170.2 eV in H2S gas (as given by Jolly, 1980); C 1s at 290.84 eV in CH4 gas (as given by Wang and Chong, 2025); O 1s at 539.9 eV in H2O gas (as given by Ozaki et al., 2016).", "known_errors": "Our lab check was on OH, water and small molecules on oxides, half of them on TiO₂. r²SCAN missed 14 measured shifts between two lines of one element in one sample by 0.30 eV on average, or 11% of their mean size (HSE06 by 0.31 eV and PBEsol by 0.29 eV), and by 1.1 at most, and had the right sign in 14 of the 14 of 0.2 eV or more. It missed 4 distances between lines of unlike elements by 0.34 eV on average, or 0.16% (HSE06 by 0.26 eV and PBEsol by 0.53 eV), and by 0.5 at most. That met our own marks. It had no case like this one, with such a species on this sort of substrate, so these values' errors may be larger. On the molecules by which we chose the PAW files, r²SCAN's shifts differed on average from those of all-electron PySCF, whose whole core relaxes, by 0.29 eV for S (6%; 6 molecules; 0.05 eV in the final-state part alone), 0.05 eV for C (1%; 10 molecules; 0.03 eV in the final-state part alone) and 0.03 eV for O (2%; 8 molecules; 0.05 eV in the final-state part alone). In tests on a few insulators and semiconductors, a line moved by 0.03 eV on average and 0.16 at most with the holes twice as far apart, at the same coverage (21 holes, in PBEsol); by 0.03 eV on average and 0.10 at most with a thicker slab (9 holes, in PBEsol); by 0.01 eV on average and 0.08 at most with a finer k-mesh (15 holes, in PBEsol); by 0.03 eV on average and 0.13 at most with a cutoff of 600 eV and exact projectors (9 holes, in r²SCAN). Between our thin slabs of one compound, the distance of the substrate's own lines from each other varies by up to about 0.4 eV (0.7 in SrTiO₃). No shift of a surface species from a free molecule was checked against measurements, and such a one also has the error of the face's vacuum level. The lines are for this coverage, and include the field of the species in the other cells. In three PBEsol tests outside metals, a quarter of the coverage moved a line by 0.14 to 0.37 eV, or 14 to 27% of the species' change to the vacuum level. A line also depends on its structure: bonds 0.02 Å shorter moved one molecule's Hf 4f by 0.22 eV.", "not_calculated": "La's line, which charge transfer splits in two.", "substrate": {"about": "Its own lines are of a hole on one atom near the clean slab's middle, which is only 5 Å under its outermost atoms, moved by their initial-state shifts to the mean of that element's atoms there.", "doubt": "The energy of the hole in O was slow to settle, so such a line, and the shifts from it, are less sure.", "binding_energy_eV": {"O 1s": {"r²SCAN": 533.14, "HSE06": 533.09, "PBEsol": 533.43}}, "electronic_permittivity_in_the_slab's_middle_in_r²SCAN": 4.4, "change_of_the_vacuum_level_from_the_clean_face's_in_r²SCAN_eV": -0.07}, "lines": [{"line": "S 2p3/2", "atom": "S1", "which_is": "S in C2H5S, bonded to C, and to 3 La of the surface", "atoms_like_it_with_itself": 1, "bond_lengths_ang": {"C": [1.83], "surface La": [3.09, 3.1, 3.15]}, "height_over_the_clean_face's_outermost_heavy_atom_ang": 1.5, "doubt": "Its energy was slow to settle, as La₂O₃'s is without a hole too, and so is a little less sure.", "binding_energy_eV": {"r²SCAN": 165.74, "HSE06": 165.8, "PBEsol": 165.88}, "shifts": [{"from": "free EtSH's S bonded to H and C", "eV": {"r²SCAN": -3.43, "HSE06": -3.39, "PBEsol": -3.34}, "initial-state_part_in_r²SCAN_eV": -1.22, "final-state_part_in_r²SCAN_eV": -2.21}], "in_r²SCAN": {"bader_charge_without_and_with_the_hole_e": [-0.72, -0.39], "species'_gain_of_bader_electrons_with_the_hole": 0.26, "correction_for_the_hole's_images_already_included_eV": 3.13}}, {"line": "C 1s", "atom": "C2", "which_is": "C in C2H5S, bonded to 2 H, C and S", "atoms_like_it_with_itself": 1, "bond_lengths_ang": {"H": [1.09, 1.09], "C": [1.52], "S": [1.83]}, "height_over_the_clean_face's_outermost_heavy_atom_ang": 3.3, "doubt": "Its energy was slow to settle, as La₂O₃'s is without a hole too, and so is a little less sure.", "binding_energy_eV": {"r²SCAN": 289.5, "HSE06": 289.56, "PBEsol": 289.53}, "shifts": [{"from": "free EtSH's C bonded to 2 H, C and S", "eV": {"r²SCAN": -2.04, "HSE06": -1.99, "PBEsol": -2.06}, "initial-state_part_in_r²SCAN_eV": -0.6, "final-state_part_in_r²SCAN_eV": -1.44}], "in_r²SCAN": {"bader_charge_without_and_with_the_hole_e": [-0.02, -1.06], "species'_gain_of_bader_electrons_with_the_hole": 0.21, "correction_for_the_hole's_images_already_included_eV": 3.36}}, {"line": "C 1s", "atom": "C3", "which_is": "C in C2H5S, bonded to 3 H and C", "atoms_like_it_with_itself": 1, "bond_lengths_ang": {"H": [1.09, 1.09, 1.09], "C": [1.52]}, "height_over_the_clean_face's_outermost_heavy_atom_ang": 3.8, "doubt": "Its energy was slow to settle, as La₂O₃'s is without a hole too, and so is a little less sure.", "binding_energy_eV": {"r²SCAN": 289.46, "HSE06": 289.5, "PBEsol": 289.44}, "shifts": [{"from": "free EtSH's C bonded to 3 H and C", "eV": {"r²SCAN": -1.44, "HSE06": -1.4, "PBEsol": -1.47}, "initial-state_part_in_r²SCAN_eV": -0.35, "final-state_part_in_r²SCAN_eV": -1.09}], "in_r²SCAN": {"bader_charge_without_and_with_the_hole_e": [0.03, -1.1], "species'_gain_of_bader_electrons_with_the_hole": 0.14, "correction_for_the_hole's_images_already_included_eV": 3.47}}, {"line": "O 1s", "atom": "O4", "which_is": "surface O bonded to H and 3 La", "atoms_like_it_with_itself": 1, "bond_lengths_ang": {"H": [0.96], "La": [2.58, 2.59, 2.6]}, "height_over_the_clean_face's_outermost_heavy_atom_ang": 0.5, "doubt": "Its energy was slow to settle, as La₂O₃'s is without a hole too, and so is a little less sure.", "binding_energy_eV": {"r²SCAN": 536.06, "HSE06": 536.09, "PBEsol": 536.07}, "shifts": [{"from": "the substrate's own line", "eV": {"r²SCAN": 2.92, "HSE06": 3.0, "PBEsol": 2.65}, "initial-state_part_in_r²SCAN_eV": 1.49, "final-state_part_in_r²SCAN_eV": 1.43}], "in_r²SCAN": {"bader_charge_without_and_with_the_hole_e": [-1.39, -0.86], "correction_for_the_hole's_images_already_included_eV": 2.93}}, {"line": "O 1s", "atom": "O5", "which_is": "surface O bonded to 4 La", "atoms_like_it_with_itself": 1, "bond_lengths_ang": {"La": [2.36, 2.38, 2.39, 2.41]}, "height_over_the_clean_face's_outermost_heavy_atom_ang": -1.1, "doubt": "Its energy was slow to settle, as La₂O₃'s is without a hole too, and so is a little less sure.", "binding_energy_eV": {"r²SCAN": 532.83, "HSE06": 532.81, "PBEsol": 533.17}, "shifts": [{"from": "the substrate's own line", "eV": {"r²SCAN": -0.3, "HSE06": -0.28, "PBEsol": -0.25}, "initial-state_part_in_r²SCAN_eV": -0.33, "final-state_part_in_r²SCAN_eV": 0.03}], "in_r²SCAN": {"bader_charge_without_and_with_the_hole_e": [-1.33, -0.84], "correction_for_the_hole's_images_already_included_eV": 2.81}}], "agreement_of_the_functionals": {"shifts_whose_sign_they_agree_on": 5, "shifts_whose_sign_they_disagree_on": 0, "their_mean_span": "0.13 eV, or 6% of the shifts' mean size"}, "clean_face's_top_atoms'_binding_energies_in_r²SCAN_eV": ["O bonded to 3 La, 0.0 Å deep: 533.11", "O bonded to 6 La, 2.1 Å deep: 532.89"], "structure": {"about": "In Å, with z along the outward normal. The atoms with lines are numbered, and the rest of the species and the slab's nearest atoms follow.", "cell_ang": [[11.786, 0.0, 0.0], [-5.893, 10.207, 0.0], [0.0, 0.0, 26.0]], "atoms": ["S1 0.00 0.00 0.00", "C2 -0.15 -0.03 1.82", "C3 -1.44 -0.71 2.26", "O4 -1.90 3.37 -1.05", "O5 0.05 -0.08 -2.66", "H -1.52 -0.72 3.35", "H -2.31 -0.18 1.86", "H -1.47 -1.74 1.90", "H -0.10 0.99 2.19", "H 0.72 -0.56 2.22", "H -1.84 3.27 -0.09", "La 0.14 2.22 -2.16", "La 2.05 -1.23 -2.05", "La -1.97 -1.21 -2.05", "La 0.07 -0.05 -5.06", "La -1.92 5.71 -2.13", "La -3.95 2.17 -2.10", "O 2.27 1.31 -3.64", "O 0.08 -2.72 -3.64", "O -2.21 1.38 -3.57", "O -0.07 4.39 -3.48", "O -3.76 4.48 -3.54"]}, "run_times": ["the ground state of a slab in VASP, in PBEsol and then r²SCAN and then HSE06, with its answer to a field (99 atoms): 3,811 s on 16 vCPUs (AMD EPYC).", "a core hole of a slab in VASP, in PBEsol and then r²SCAN and then HSE06, 5 runs (99 atoms): 1,916 to 2,486 s each on 16 vCPUs (AMD EPYC, Intel Xeon)."]}